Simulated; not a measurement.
{"formula": "Pd2PtBi6", "space_group": "P-31m", "property": "electric field gradients and quadrupole couplings", "method": {"name": "r²SCAN+rVV10", "program": "our DFT code", "known_error": "These runs use's own PAW data, which differ from the ground state's."}, "notes": ["Spin–orbit coupling is left out, which can move the gradients at and beside Pt and Bi. In our tests it moved some heavy elements' by next to nothing, and Bi's in Bi₂Se₃ by over half.", "We haven't compared a gradient at Pt with measurement, so the known error doesn't cover it."], "caution": "Some of these results are doubtful; see the notes after them.", "values": {"sites": {"Pd": {"Vzz_1e21_V_per_m2": 0.02}, "Pt": {"Vzz_1e21_V_per_m2": -3.68, "asymmetry": 0.0}, "Bi": {"Vzz_1e21_V_per_m2": 17.0, "asymmetry": 0.06, "Vzz_axis": "at 74° to its shortest bond (to Pd)", "isotope": "209Bi", "quadrupole_coupling_size_MHz": 173, "highest_NQR_line_MHz": 28.8}}}, "structure": {"cell": {"a": 7.055, "c": 5.555}, "sites": [["Pd", "2c", "1/3", "2/3", 0], ["Pt", "1b", 0, 0, 0.5], ["Bi", "6k", 0.3547, 0, 0.2756]], "relaxed_in": "r²SCAN+rVV10", "starting_structure": "a calculated one from the Alexandria database"}, "ground_state": {"method": "r²SCAN+rVV10", "program": "our DFT code", "energy_above_hull_meV_per_atom": 68, "magnetic_order": "none"}, "notes_on_the_results": {"notes": ["The gradients are for atoms at rest. Vzz is the tensor's principal value of largest size. A coupling is the size of eQVzz/h, for the isotope's tabulated quadrupole moment Q (Stone, IAEA, INDC(NDS)-0833, 2021, and for Bi arXiv:2503.19488).", "Among the atoms of Bi, Vzz lies along 3 different directions.", "By Löwdin's projections in our DFT code, Bi's p orbital along the axis of Vzz holds 1.01 electrons, and the two across it 1.07 each on average. These counts move charge from anions to cations, so they compare only between sites with like neighbours, and to about 0.03 electron. In our tests an imbalance of under 0.2 electron followed the gradient poorly.", "The gradient at Pd and Pt is what is left of large parts that cancel. In our repeats of gradients over 0.3 × 10²¹ V/m² that passed our other checks, our DFT code's and VASP's sizes differed by over a quarter at 3 of 36 sites of Pd.", "At Pd and Pt, a coarser mesh of k-points may change the gradient by up to a quarter, or by 0.04 × 10²¹ V/m² where it is small.", "At Pd the asymmetry comes out as 0.00, and 105Pd's coupling and highest NQR line as 0.371 and 0.111 MHz. Only Vzz is given as a value, and it shows only that the gradient is near zero, since in a metal so small a one may be mostly the k-mesh's noise."]}, "run_times": {"this_property": ["Our DFT code, r²SCAN+rVV10 single point with electric field gradients (9 atoms, 2,160 k-points): 3.1 min on 4 vCPUs (Intel Xeon).", "Our DFT code, r²SCAN+rVV10 single point with electric field gradients on a coarser k-mesh as a check (9 atoms, 972 k-points): 91 s on 4 vCPUs (Intel Xeon).", "Our DFT code, r²SCAN+rVV10 single point (9 atoms, 441 k-points): 60 s on 4 vCPUs (Intel Xeon).", "Together these used 23 vCPU-minutes."]}}